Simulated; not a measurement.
{"formula": "Sc4Mg5", "space_group": "I4/mmm", "property": "relaxed structure and formation energy", "method": {"name": "r²SCAN", "program": "dft", "known_error": "On alloys and other crystals with few anions or none in our tests, it missed measured formation enthalpies by 0.05 eV per atom and volumes by 1.5% on average. Its competing phases and elements may have used one too. Put on one zero, their energies agreed within 0.13 meV per atom in nine of ten, but about one magnetic run in fifty ended in another state."}, "notes": ["A learned potential took the relaxation's first steps, and DFT finished it. No distortion of lower symmetry was looked for, except any that an order of spins or orbitals brings, so the crystal may be unstable against one.", "The hull is built from a list of measured and predicted phases of these elements, in the same method. Most of those were relaxed by a learned potential and then loosely by DFT, which in a few left the potential's cell as it was.", "In our tests the cohesive energies of 22 transition metals missed by 0.4 eV per atom on average, and a compound carries its elements' errors in proportion.", "The states at the Fermi level are averaged over about 0.1 eV.", "A label such as Mg1 counts that element's sites, in the structure's order.", "The formation energy is relative to hcp Sc (ferromagnetic in r²SCAN, unlike the real metal; the moments lower it by about 40 meV per atom) and hcp Mg.", "Our list of phases has no other structure of this formula, so none was compared."], "caution": "Some of these results are doubtful; see the notes after them.", "structure": {"cell": {"a": 9.491, "c": 4.707}, "sites": [["Sc", "8i", 0.3328, 0, 0], ["Mg", "2a", 0, 0, 0], ["Mg", "8h", 0.3352, 0.3352, 0]], "relaxed_in": "r²SCAN", "before_relaxation": {"source": "a calculated one from the Alexandria database", "space_group": "I4/mmm", "cell": {"a": 9.494, "c": 4.696}, "sites": [["Sc", "8i", 0.3346, 0, 0], ["Mg", "2a", 0, 0, 0], ["Mg", "8h", 0.334, 0.334, 0]]}}, "values": {"formation_energy_eV_per_atom": -0.026, "energy_above_hull_meV_per_atom": 12, "cohesive_energy_eV_per_atom": 2.77, "band_gap_eV": 0.0, "states_at_fermi_level_per_eV_per_atom": 0.62, "unenhanced_sommerfeld_coefficient_mJ_per_K2_per_mol_of_atoms": 1.46, "density_g_per_cm3": 2.36, "volume_Å3_per_atom": 23.55, "magnetic_order": "antiferromagnetic", "kind_of_order_is_decided_in_this_method": true, "net_moment_μB_per_formula_unit": 0.0, "dimensions_of_bonding": 3, "is_polar": false, "nearest_neighbours_Å": {"Mg–Mg": 3.13, "Sc–Mg": 3.16}, "neighbours": {"Sc": "7 Mg (1 at 3.16, 2 at 3.18 and 4 at 3.24 Å) and 5 Sc (1 at 3.17 and 4 at 3.25 Å) [cuboctahedron]", "Mg1": "4 Sc at 3.16 Å and 8 Mg at 3.23 Å [cuboctahedron]", "Mg2": "6 Mg (2 at 3.13, 2 at 3.23 and 2 at 3.28 Å) and 6 Sc (2 at 3.18 and 4 at 3.24 Å) [cuboctahedron]"}, "lowest_mixture_of_other_formulas": [{"formula": "ScMg", "space_group": "Pm-3m", "share_of_atoms": 0.778, "formation_energy_eV_per_atom": -0.039, "structure_is_from": "the Materials Project"}, {"formula": "ScMg3", "space_group": "P6_3/mmc", "share_of_atoms": 0.222, "formation_energy_eV_per_atom": -0.033, "structure_is_from": "the Materials Project"}], "energy_above_that_mixture_meV_per_atom": 12}, "notes_on_the_results": {"notes": ["The relaxed crystal is itself among the listed phases, one from Alexandria.", "DFT often gives a metal weak moments that the real one lacks, so this one's may not be real."]}, "run_times": {"relaxation_and_ground_state": ["The learned potential PET-MAD, first guess at the structure, which DFT may not use (9 atoms): 10 s on 4 vCPUs (AMD EPYC).", "r²SCAN single point, 9 runs: from 10 s (9 atoms, 160 k-points, light settings) to 54 s (9 atoms, 160 k-points, spin-polarised, light settings) on 4 vCPUs (AMD EPYC), summing to 3.5 min.", "r²SCAN single point, 8 runs (spin-polarised): from 9 s (18 atoms, 80 k-points, light settings) to 23 s (18 atoms, 96 k-points, light settings) on 16 vCPUs (AMD EPYC), summing to 2.1 min.", "r²SCAN relaxation, 3 runs (spin-polarised): from 17 s (9 atoms, 180 k-points, 4 steps) to 22 s (9 atoms, 180 k-points, 5 steps) on 16 vCPUs (AMD EPYC), summing to 58 s.", "r²SCAN single point with band energies (18 atoms, 324 k-points, bands at 77 k-points, spin-polarised): 33 s on 16 vCPUs (AMD EPYC).", "Together these used 73 vCPU-minutes."]}}